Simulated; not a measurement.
{"formula": "AlO(OH)", "space_group": "Pmn2_1", "property": "the elastic constants, and the bulk, shear and Young's moduli", "method": {"name": "small strains, starting from the crystal as relaxed in r²SCAN", "program": "VASP 6.6.1", "run_in": "r²SCAN", "as_run": ["VASP strained the relaxed crystal, in r²SCAN."], "in_general": "The cell is strained slightly along each independent direction, its atoms are relaxed, and the elastic constants are read from the stresses, in the ground state's own method and magnetic order. The moduli are Hill's means for a dense polycrystal at 0 K. They say how a perfect crystal gives at first, and nothing of when it yields or breaks. Our DFT code, VASP or ABINIT gives the forces and stresses, and our own scripts fit the constants to them. Outside our DFT code they also relax the atoms, and they correct VASP's stress for its cutoff."}, "notes": ["VASP strained the relaxed crystal, in r²SCAN."], "structure": {"cell": {"a": 2.83, "b": 4.221, "c": 4.71}, "sites": [["Al", "2a", 0, 0.2242, 0], ["O", "2a", 0, 0.001, 0.3415], ["O", "2a", 0, 0.5005, 0.6456], ["H", "2a", 0, 0.3055, 0.5174]], "relaxed_in": "r²SCAN", "starting_structure": "a measured one from the Crystallography Open Database"}, "values": {"bulk_modulus_in_GPa": 175, "shear_modulus_in_GPa": 150, "Young's_modulus_in_GPa": 350}, "notes_on_the_results": {"notes": ["Elastic constants in GPa (atoms relaxed under strains of about 1%, x along a and y in the plane of a and b): C₁₁ = 440, C₁₂ = 73.4, C₁₃ = 104, C₂₂ = 346, C₂₃ = 43.1, C₃₃ = 365, C₄₄ = 174, C₅₅ = 136, C₆₆ = 134.", "A polycrystal, by Hill's mean: bulk modulus 175 GPa, shear modulus 150 GPa, Young's modulus 350 GPa, Poisson's ratio 0.17."]}, "run_times": {"this_calculation": ["The learned potential PET-OMat, finite-difference Hessian to precondition DFT's relaxation, 7 runs (8 atoms): 11 to 12 s each on 4 vCPUs (AMD EPYC), summing to 83 s.", "VASP, r²SCAN relaxation in a fixed cell for the elastic constants, 6 runs (8 atoms, 320 k-points): from 53 s (3 steps) to 1.9 min (4 steps) on 16 vCPUs, summing to 8.1 min.", "VASP, r²SCAN relaxation in a fixed cell for the elastic constants (8 atoms, 320 k-points, 2 steps): 89 s on 4 vCPUs (AMD EPYC).", "Together these used 2.4 vCPU-hours."]}}